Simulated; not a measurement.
{"formula": "Cu11V6O26", "space_group": "P-1", "property": "lattice thermal conductivity", "of": {"temperature_K": 600}, "method": {"name": "the phonons' Boltzmann equation with three-phonon, four-phonon and isotope scattering but none by spins, and wave-like tunnelling between branches, on forces from r²SCAN", "program": "The DFT code, phono3py 4.13 and FourPhonon 1.3, with our own scripts for the force constants", "known_error": "In our test of r²SCAN near 300 K on 7 crystals with such strongly damped phonons, it was typically a factor of 1.4 from the measured value, and mostly too low. None of those was a metal or a magnet, or held hydrogen."}, "notes": ["The conductivity is a mean over directions, for the perfect lattice as it is at 0 K, whether or not that survives to this temperature.", "The force constants were fitted to the forces in 70 randomly displaced supercells, with Born charges found by perturbation theory with PBEsol+U, on the crystal as relaxed in that, with a U of 7 eV on Cu and 2.4 eV on V.", "The forces are those of the antiferromagnetic state that was calculated, at 0 K. Heat that the spins carry is left out, and so is their scattering of phonons. That scattering would lower the lattice's part, above all where the spins are disordered. In our test at 300 K, MnF₂, MnO and MnTe, and NiO and Fe₂O₃ with a U, came out at 0.7 to 1.4 times their measured conductivities, but Cr₂O₃ at 3.4 times.", "The strongest bonds set the cubic forces' share, which says little of a loosely held atom.", "The carriers' medians are weighted by the heat that each mode carries, and that of the free path needn't be the product of the other two. These medians follow whichever modes still carry the heat, so more scattering can raise them.", "Branches are counted from the lowest at each wavevector.", "The phonons' mesh has 125 wavevectors, and a listed mode's share of the heat is that of all its equivalent wavevectors together. The modes nearest Γ also stand for the longer waves that the mesh misses, so their shares, and those of the lowest frequencies, depend on the mesh. The four-phonon rates are sampled at random, so the lifetime and share of a mode that is scattered mostly that way can be far off.", "Tunnelling between branches is in the conductivity, and is left out of the shares of the heat and of the medians.", "An element's sites are numbered in the order in which the structure lists them.", "The heat capacity and the diffusivity too are the vibrations' alone.", "Wavevectors q are in the reciprocal axes of the conventional cell.", "The remaining notes are on the crystal's structure and ground state.", "r²SCAN can choose the wrong magnetic order, or give one to a crystal that really has none."], "caution": "Some of these results are doubtful; see the notes after them.", "structure": {"cell": {"a": 8.046, "b": 8.13, "c": 8.207, "alpha": 106.15, "beta": 107.29, "gamma": 90.99}, "sites": [["Cu", "1a", 0, 0, 0], ["Cu", "2i", 0.1327, 0.7889, 0.257], ["Cu", "2i", 0.1365, 0.3759, 0.1444], ["Cu", "2i", 0.2792, 0.5796, 0.5095], ["Cu", "2i", 0.2796, 0.1625, 0.8571], ["Cu", "2i", 0.4962, 0.295, 0.6623], ["V", "2i", 0.0776, 0.191, 0.4386], ["V", "2i", 0.267, 0.5884, 0.9361], ["V", "2i", 0.4327, 0.0946, 0.2455], ["O", "2i", 0.0251, 1.0041, 0.2495], ["O", "2i", 0.0901, 0.7869, 0.4778], ["O", "2i", 0.1109, 0.3687, 0.3704], ["O", "2i", 0.114, 0.7273, 0.9934], ["O", "2i", 0.1808, 0.38, 0.9272], ["O", "2i", 0.2405, 0.1223, 0.073], ["O", "2i", 0.2604, 0.1853, 0.6113], ["O", "2i", 0.2686, 0.5963, 0.2789], ["O", "2i", 0.2838, 0.5728, 0.7359], ["O", "2i", 0.3755, 0.946, 0.3248], ["O", "2i", 0.3925, 0.9595, 0.8196], ["O", "2i", 0.4681, 0.6657, 0.0885], ["O", "2i", 0.49, 0.29, 0.4232]], "relaxed_in": "r²SCAN", "starting_structure": "a measured one from the Crystallography Open Database"}, "values": {"conductivity_W_per_m_K": 1.4, "conductivity_by_axis_W_per_m_K": {"a": 1.3, "b": 1.1, "c": 1.8}, "principal_conductivities_W_per_m_K": [1.1, 1.3, 1.8], "isotopically_pure_conductivity_W_per_m_K": 1.4, "conductivity_in_100_nm_grains_W_per_m_K": 1.3, "conductivity_by_axis_within_one_100_nm_grain_W_per_m_K": {"a": 1.2, "b": 1.1, "c": 1.7}, "frequency_below_which_heat_is_carried_in_100_nm_grains_cm-1": {"50%": 55, "90%": 257}, "percent_of_heat_by_the_lowest_three_branches_in_100_nm_grains": 56, "lattice_thermal_diffusivity_mm2_per_s": 0.42, "isochoric_heat_capacity_MJ_per_m3_K": 3.34, "heat_carriers": {"median_free_path_nm": 8.1, "median_speed_km_per_s": 2.7, "median_lifetime_ps": 2.7, "percent_of_heat_capacity_that_carries_half_the_heat": 0.31}, "frequency_below_which_heat_is_carried_cm-1": {"50%": 44, "90%": 227}, "percent_of_heat_by_frequency_cm-1": {"0 to 50": 53, "50 to 100": 22, "100 to 150": 9, "150 to 200": 5, "200 to 250": 3, "250 to 300": 1, "300 to 350": 1, "350 to 400": 1, "400 to 450": 1, "450 to 500": 0, "over 500": 5}, "percent_of_heat_by_branch": {"1": 20, "2": 32, "3": 11, "4": 2, "5": 3, "6": 2, "7 to 129": 29}, "modes_that_carry_the_most_heat": [{"branch": 2, "at": "q = (1/5, 0, 0)", "equivalent_wavevectors": 2, "frequency_cm-1": 27, "speed_km_per_s": 3.2, "lifetime_ps": 20, "percent_of_heat": 8.3}, {"branch": 2, "at": "q = (0, 1/5, 0)", "equivalent_wavevectors": 2, "frequency_cm-1": 27, "speed_km_per_s": 3.1, "lifetime_ps": 20, "percent_of_heat": 7.9}, {"branch": 1, "at": "q = (1/5, 0, −1/5)", "equivalent_wavevectors": 2, "frequency_cm-1": 29, "speed_km_per_s": 2.8, "lifetime_ps": 12, "percent_of_heat": 3.9}, {"branch": 1, "at": "q = (0, 0, 1/5)", "equivalent_wavevectors": 2, "frequency_cm-1": 25, "speed_km_per_s": 2.8, "lifetime_ps": 11, "percent_of_heat": 3.6}, {"branch": 3, "at": "q = (1/5, 0, 0)", "equivalent_wavevectors": 2, "frequency_cm-1": 44, "speed_km_per_s": 4.9, "lifetime_ps": 2.9, "percent_of_heat": 2.8}, {"branch": 2, "at": "q = (1/5, 0, −1/5)", "equivalent_wavevectors": 2, "frequency_cm-1": 32, "speed_km_per_s": 3.0, "lifetime_ps": 5.9, "percent_of_heat": 2.2}, {"branch": 2, "at": "q = (1/5, 1/5, −1/5)", "equivalent_wavevectors": 2, "frequency_cm-1": 40, "speed_km_per_s": 3.1, "lifetime_ps": 6.2, "percent_of_heat": 2.2}, {"branch": 1, "at": "q = (0, 1/5, −1/5)", "equivalent_wavevectors": 2, "frequency_cm-1": 30, "speed_km_per_s": 2.9, "lifetime_ps": 6.5, "percent_of_heat": 2.2}], "heat_capacity_weighted_anharmonic_linewidth_percent_of_frequency": 7.7, "cubic_forces_at_classical_thermal_displacements_percent_of_harmonic": 24, "four_phonon_percent_of_heat_carrying_phonons_scattering": 23, "tunnelling_percent_of_conductivity": 57}, "ground_state": {"method": "r²SCAN", "program": "dft", "energy_above_hull_meV_per_atom": 10, "magnetic_order": "antiferromagnetic"}, "notes_on_the_results": {"notes": ["The direction of the lowest principal value lies 29° from b.", "The conductivity would be 17% higher without four-phonon scattering, and unchanged in the relaxation-time approximation.", "Our own correction for the longest sound waves, which phono3py's mesh samples poorly, gives 9% of the conductivity.", "The grains' walls are taken to scatter every phonon. The conductivity in grains includes 0.80 W/(m K) of tunnelling, which was calculated again with the walls' scattering added to the modes' widths. The values by axis within one grain include tunnelling.", "Tunnelling isn't calculated again for the mean values without four-phonon scattering and with one isotope of each element, but is held at 0.80 W/(m K).", "By the fitted force constants, the lowest optical mode at Γ is 54 cm⁻¹, with 88% of its kinetic energy on Cu (73% on Cu3); and the lowest mode of the waves that double the cell, at q = (0, 1/2, 0), is 42 cm⁻¹, with 68% of its kinetic energy on Cu (32% on Cu3 and 10% on Cu2), 19% on O and 13% on V. A mode can be low because its atoms are heavy, so these shares needn't show which atom is held most loosely.", "At 600 K its phonons are strongly damped. Heat then also shifts their frequencies, which is left out, and can change the value by a third or more.", "A separate calculation of its harmonic spectrum, by frozen waves, found no imaginary mode at its own wavevectors.", "The remaining notes are on the crystal's structure and ground state.", "In rougher runs, whose k-points may differ, another magnetic order lies only 1.9 meV per Cu above the one that is given, and has a gap in r²SCAN that is about 0.3 eV narrower.", "Without a U, the gap in r²SCAN of a compound with moments on an open d shell can be several times too narrow."]}, "run_times": {"this_property": ["Drawing of randomly displaced supercells: 21 s on 4 vCPUs (AMD EPYC).", "r²SCAN single point, 72 runs (spin-polarised): from 90 s (258 atoms, 2 k-points) to 25 min (430 atoms, 4 k-points) on 16 vCPUs, summing to 9.0 h.", "r²SCAN single point, 2 runs (430 atoms, 2×2×2 k-mesh, spin-polarised): 13 to 14 min each on 32 vCPUs (Intel Xeon).", "PBEsol+U single point, 3 runs (86 atoms, spin-polarised): from 20 s (12 k-points) to 3.5 min (48 k-points) on 16 vCPUs (Intel Xeon), summing to 4.4 min.", "PBEsol+U search for the lowest filling of the orbitals (86 atoms, 4 k-points, spin-polarised, light settings): 1.9 min on 16 vCPUs (Intel Xeon).", "PBEsol+U relaxation (86 atoms, 12 k-points, spin-polarised, 8 steps): 52 s on 16 vCPUs (Intel Xeon).", "PBEsol+U single point with band energies, 2 runs (86 atoms, 48 k-points, spin-polarised): 3.5 min (bands at 76 k-points) and 3.8 min (bands at 61 k-points) on 16 vCPUs (Intel Xeon).", "PBEsol+U DFPT permittivity and Born charges with their ground state (86 atoms, 18 k-points, further k-points of its own for the field's response, spin-polarised): 7.1 min on 16 vCPUs (Intel Xeon).", "phono3py and FourPhonon, phonon Boltzmann transport with three-phonon scattering and randomly sampled four-phonon processes, after a fit of force constants to given forces (43 atoms, 125 three-phonon q-points): 74 min on 16 vCPUs (AMD EPYC).", "Together these used 184 vCPU-hours."]}}